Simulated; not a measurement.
{"formula": "Mn2Ni3Ga", "space_group": "P-3m1", "property": "relaxed structure and formation energy", "method": {"name": "r²SCAN", "program": "dft", "known_error": "On magnetic metals in our tests, it missed measured formation enthalpies by 0.08 eV per atom and volumes by 2% on average. Its competing phases and elements may have used any of our builds. Put on one zero, their energies agreed within 0.13 meV per atom in nine of ten, but about one magnetic run in fifty ended in another state."}, "notes": ["A learned potential took the relaxation's first steps, and DFT finished it. No distortion of lower symmetry was looked for, except any that an order of spins or orbitals brings, so the crystal may be unstable against one.", "The hull is built from a list of measured and predicted phases of these elements, in the same method. Most of those were relaxed by a learned potential and then loosely by DFT, which in a few left the potential's cell as it was.", "In our tests the cohesive energies of 22 transition metals missed by 0.4 eV per atom on average, and a compound carries its elements' errors in proportion.", "The states at the Fermi level are averaged over about 0.1 eV.", "A label such as Ni1 counts that element's sites, in the structure's order.", "The formation energy is relative to antiferromagnetic δ-Mn (lower in r²SCAN than its usual form), ferromagnetic fcc Ni and α-Ga.", "Our list of phases has no other structure of this formula, so none was compared.", "r²SCAN can give a metal moments that are too large, or that the real one lacks, and can choose the wrong order.", "r²SCAN's large moments on Mn made several metals' volumes over 5% too large in our tests."], "values": {"formation_energy_eV_per_atom": -0.337, "energy_above_hull_meV_per_atom": 21, "cohesive_energy_eV_per_atom": 4.21, "band_gap_eV": 0.0, "states_at_fermi_level_per_eV_per_atom": 0.74, "unenhanced_sommerfeld_coefficient_mJ_per_K2_per_mol_of_atoms": 1.74, "density_g_per_cm3": 8.09, "volume_Å3_per_atom": 12.17, "magnetic_order": "ferromagnetic", "kind_of_order_is_decided_in_this_method": true, "net_moment_μB_per_formula_unit": 9.66, "dimensions_of_bonding": 3, "is_polar": false, "nearest_neighbours_Å": {"Mn–Ni": 2.49, "Ni–Ga": 2.52}, "neighbours": {"Mn": "8 Ni (3 at 2.49 and 5 at 2.52 Å), 3 Ga at 2.88 Å and 3 Mn at 2.93 Å", "Ni1": "6 Mn at 2.52 Å, 2 Ga at 2.52 Å and 6 Ni at 2.88 Å", "Ni2": "5 Mn (3 at 2.49 and 2 at 2.52 Å), 3 Ga at 2.52 Å and 6 Ni (3 at 2.88 and 3 at 2.93 Å)", "Ga": "8 Ni at 2.52 Å and 6 Mn at 2.88 Å"}, "lowest_mixture_of_other_formulas": [{"formula": "Ni2MnGa", "space_group": "I4/mmm", "share_of_atoms": 0.667, "formation_energy_eV_per_atom": -0.391, "structure_is_from": "the Materials Project"}, {"formula": "MnNi", "space_group": "Pm-3m", "share_of_atoms": 0.333, "formation_energy_eV_per_atom": -0.292, "structure_is_from": "the Materials Project"}], "energy_above_that_mixture_meV_per_atom": 21}, "structure": {"cell": {"a": 4.092, "c": 5.036}, "sites": [["Mn", "2d", "1/3", "2/3", 0.1721], ["Ni", "1a", 0, 0, 0], ["Ni", "2d", "1/3", "2/3", 0.6726], ["Ga", "1b", 0, 0, 0.5]], "relaxed_in": "r²SCAN", "before_relaxation": {"source": "a calculated one from the Alexandria database", "space_group": "P-3m1", "cell": {"a": 4.102, "c": 5.051}, "sites": [["Mn", "2d", "1/3", "2/3", 0.1714], ["Ni", "1a", 0, 0, 0], ["Ni", "2d", "1/3", "2/3", 0.6754], ["Ga", "1b", 0, 0, 0.5]]}}, "run_times": {"relaxation_and_ground_state": ["The learned potential PET-OMat, first guess at the structure, which DFT may not use (6 atoms): 11 s on 4 vCPUs (AMD EPYC).", "r²SCAN single point, 9 runs (spin-polarised): from 10 s (6 atoms, 144 k-points) to 40 s (12 atoms, 243 k-points, light settings) on 4 vCPUs (Intel Xeon), summing to 3.5 min.", "r²SCAN single point, 6 runs (spin-polarised): from 8 s (12 atoms, 288 k-points, light settings) to 59 s (24 atoms, 144 k-points, light settings) on 16 vCPUs, summing to 2.0 min.", "r²SCAN relaxation, 5 runs (spin-polarised): from 9 s (6 atoms, 1,152 k-points, 4 steps) to 26 s (12 atoms, 280 k-points, 8 steps) on 16 vCPUs, summing to 86 s.", "r²SCAN single point with band energies (6 atoms, 1,152 k-points, bands at 359 k-points, spin-polarised): 18 s on 16 vCPUs (Intel Xeon).", "Together these used 75 vCPU-minutes."]}}